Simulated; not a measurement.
{"what": "Modifying a surface, as before an etch: added HF, on hydroxylated monoclinic ZrO₂(001), with 7.5 bridging OH per nm²", "coverage": "2 HF molecules in the cell, which is 1.9 per nm², or 1/2 for each (1×1) cell of the unreconstructed face", "series": "The coverage changes, through 1, 2, 4, 6 and 8 in the cell.", "method": "Plane-wave PAW DFT in our DFT code, with a smooth cutoff centred on 570 eV, a Γ-centred 2×2 mesh, a dipole correction, and Gaussian smearing of 0.02 eV, extrapolated to zero. Slabs and gases were relaxed in r²SCAN+rVV10. RPBE, rev-vdW-DF2 and HSE06 are single points on the r²SCAN+rVV10 structures and lattice, and of those only rev-vdW-DF2 has dispersion. The cell keeps the untreated lattice, so a modified layer can be strained. Energies have no zero-point, thermal or spin–orbit terms, and none is a barrier. Each slab's energy had a search for lower electronic states, spin-polarised ones included (a lighter one in HSE06). Each gas is the lowest of a few shapes, in each functional's own lowest spin, which needn't be the measured ground state.", "starting_surface": "Zr₃₂H₁₆O₇₂, over 107.3 Å². The slab was cut from the bulk crystal, with 4 trilayers, of which the lowest is held. Water was split on it, at places that were sought with the learned potential PET-MAD and ranked in r²SCAN+rVV10. Its back has the same ending, which is held too.", "search": "Basin hopping with short anneals, on the learned potentials PET-MAD-XS and PET-MAD-S (1.6), which have no spin, tried 5,535 structures, with the added atoms on the surface, in its bonds and beneath it. The lowest structures on like materials and with other added elements were also tried here, first on a learned potential. The surface's own atoms could move, but none was added or lost. A structure didn't count if a molecule had come off (but for a hydride that hydrogen bonds hold), if two like added atoms had bonded, if one lay among the held atoms, or if it stood over 6 Å above the starting top. DFT calculated 16 of them and relaxed 14, with PET-MAD-S choosing the optimiser's steps. The lowest in this cell needn't be the real surface's form, nor one that it can reach.", "known_errors": "This surface's values haven't been checked against measurements. On elemental metals, r²SCAN+rVV10 overbound 14 measured adatoms by a mean 12% of their bonds (0.41 eV), and RPBE erred by 5%. Against nine measured enthalpies of reactions among main-group gases, the bare electronic energies were off by a mean 2% (0.16 eV) in r²SCAN+rVV10, 8% in RPBE, 5% in rev-vdW-DF2 and 2% in HSE06. Against four of tungsten's fluorides, which also lack spin–orbit coupling, r²SCAN+rVV10 overbound by a mean 7% (0.9 eV). Removal energies haven't been checked against measurements, and aren't etch rates. They can jump by several eV between coverages, with how well the hole heals. Of about 1,600 whose remaining atoms another calculation also reached, a fifth were over 10% lower with the rest in its lowest known form. RPBE's removal energies can be far below the others'. In one test each on Si, TiN and HfO₂, relaxing the slabs in RPBE at its own volume raised them by 1, 5 and 19% (up to 0.65 eV), which closed under a fifth of that difference. A second search, twice as hard and from another seed, ended over 0.05 eV a cell above or below the first in 3 of 78 plain overlayers, and in 33 of 76 rebuilt layers. Those 33 differed by a median 3% of the mean reaction energy (0.04 eV), and four by over 10%. On the same structures and one k-point, VASP differed from our DFT code by a mean 0.7% in both 173 reaction energies (0.01 eV) and 100 removal energies (0.03 eV).", "lowest_structure_in_r²SCAN+rVV10": "The added atoms lie on the surface, and break none of its back bonds. Still whole: 0 of the 2 HF.", "reaction_energies_eV (negative is downhill)": [{"reaction": "HF(g) → HF(surface, split or whole)", "mean_from_the_starting_surface": {"r²SCAN+rVV10": -1.64, "RPBE": -0.85, "rev-vdW-DF2": -1.41, "HSE06": -1.33}, "methods_on_its_sign": "they agree", "mean_from_1_to_2_in_the_cell": {"r²SCAN+rVV10": -1.73, "RPBE": -0.85, "rev-vdW-DF2": -1.48, "HSE06": -1.37}}], "taking_off_an_atom": {"about": "The energy to take one atom of the surface into the gas, alone or with ligands from within 5 Å. PET-MAD-S ranked up to 12 unlike atoms that have enough within that reach, mostly with only their own and the nearest others, and DFT relaxed what the easiest of those left behind. That had no further search, so each value is an upper bound on its reaction's energy in this cell. A lone atom was taken from a modified site. Bonds and moves are net changes, since a like atom can drop into the hole. Only these products were tried.", "from_this_surface": [{"leaves_as": "H₂O(g)", "its_unpaired_electrons_in_r²SCAN+rVV10": 0, "energy_eV": {"r²SCAN+rVV10": 1.31, "RPBE": 0.37, "rev-vdW-DF2": 1.09, "HSE06": 0.99}, "methods_on_the_sign": "they agree", "bonds_cut": {"Zr–O": 2, "O–H": 1}, "net_bonds_gained_by_the_rest": {"Zr–F": 1}, "its_ligands": "It had 1 of its 2 ligands, and took 1 from other atoms.", "atoms_tried": 10, "largest_move_of_the_rest_Å": 2.74}]}, "the_modified_layer": {"about": "All in r²SCAN+rVV10, as means over each group. For the surface's own atoms, two numbers are the values before and after the modification. Bonds are judged by distance. A back bond joins two of the starting surface's atoms, other than H and terminal groups, and counts as broken once it's 25% longer or another atom has gone into it. ICOHP (more negative for a stronger covalent bond, and not a bond energy) and the bond order ICOBI come from our DFT code's own, still provisional projection, and compare only between bonds of the same elements. Bader's charges are left out where their basins are in doubt. Löwdin's depend on the projection, and show only trends.", "added_atoms": [{"atoms": "2 F, bonded to 1 Zr", "height_over_those_Å": 1.82, "Bader_charge_e": -0.76, "Löwdin_charge_e": -0.54, "F–Zr": {"length_Å": 2.001, "ICOHP_eV": -5.39, "ICOBI": 0.65}}, {"atoms": "2 H, bonded to 1 O", "height_over_those_Å": 0.94, "Bader_charge_e": 0.61, "Löwdin_charge_e": 0.42, "H–O": {"length_Å": 0.964, "ICOHP_eV": -9.28, "ICOBI": 0.78}}], "lowest_and_highest_added_atom_over_the_starting_top_Å": [0.21, 0.23], "mean_distance_to_the_nearest_like_added_atom_Å": {"F": 5.13, "H": 5.13}, "the_surface's_atoms": [{"atoms": "2 O, bonded to 1 H of the added atoms", "rise_Å": 0.03, "Bader_charge_e": [-1.25, -1.27], "change_of_Löwdin_charge_e": -0.02, "back_bonds_an_atom": {"before": 2.0, "kept": 2.0}, "kept_back_bonds": {"to": "Zr", "length_Å": [1.991, 2.171], "ICOHP_eV": [-6.25, -3.79], "ICOBI": [0.896, 0.471]}}, {"atoms": "2 Zr, bonded to 1 F of the added atoms", "rise_Å": 0.11, "Bader_charge_e": [2.65, 2.74], "change_of_Löwdin_charge_e": 0.09, "back_bonds_an_atom": {"before": 6.0, "kept": 6.0}, "kept_back_bonds": {"to": "O", "length_Å": [2.11, 2.166], "ICOHP_eV": [-4.6, -3.93], "ICOBI": [0.612, 0.496]}}], "broken_back_bonds_in_the_cell": 0}, "levels_eV": {"about": "The edges are the highest filled and lowest empty levels on the mesh, from the vacuum over the top face. The whole slab's are often states of its untreated back, so the upper half's take only levels with a third or more of their weight above about the starting slab's middle, and can jump by 1 eV or more as a level crosses that share. They are a thin slab's, which may be surface states, and aren't the bulk's ionisation energy or electron affinity.", "edges": {"r²SCAN+rVV10": {"before": {"whole_slab": [-7.09, -2.69], "upper_half": [-7.09, -2.69]}, "after": {"whole_slab": [-6.96, -2.64], "upper_half": [-6.96, -2.64]}}, "HSE06": {"before": {"whole_slab": [-7.84, -2.32], "upper_half": [-7.84, -2.32]}, "after": {"whole_slab": [-7.7, -2.29], "upper_half": [-7.7, -2.29]}}}, "rise_of_the_vacuum_level_over_the_held_atoms'_potential": {"r²SCAN+rVV10": -0.12, "RPBE": -0.09, "rev-vdW-DF2": -0.12, "HSE06": -0.11}}, "other_structures": {"others_that_r²SCAN+rVV10_relaxed_to_within_0.01_to_0.2_eV_a_cell": 2, "some_with_other_sites_or_bonds (which needn't be the next lowest)": [{"r²SCAN+rVV10_energy_above_this_one_eV_a_cell": 0.23, "added_atoms": "2 H bonded to 1 O; 1 F bonded to 1 Zr; 1 F bonded to 2 Zr. Broken bonds of the surface's own: 1."}]}, "structure": {"about": "Relaxed in r²SCAN+rVV10, in Cartesian Å, and without its 76 deepest atoms.", "cell": [[10.255, 0.0, 0.0], [0.0, 10.464, 0.0], [0.0, 0.0, 31.0]], "added": ["F 4.44 6.08 13.78", "F 9.57 6.08 13.78", "H 7.39 6.63 13.76", "H 2.26 6.63 13.76"], "others": ["H 8.18 3.48 13.88", "H 3.06 3.48 13.88", "H 8.83 8.39 13.39", "H 3.70 8.39 13.39", "O 3.04 9.00 13.03", "O 8.17 9.00 13.03", "H 1.73 0.47 13.01", "H 6.86 0.47 13.01", "O 2.97 3.76 12.97", "O 8.10 3.76 12.97", "O 2.41 1.17 12.87", "O 7.54 1.17 12.87", "O 2.11 6.48 12.82", "O 7.24 6.48 12.82", "H 1.08 5.02 12.68", "H 6.21 5.02 12.68", "O 0.53 9.65 12.31", "O 5.65 9.65 12.31", "O 0.56 4.39 12.13", "O 5.68 4.39 12.13", "Zr 3.85 5.49 11.96", "Zr 8.98 5.49 11.96", "Zr 9.07 0.10 11.82", "Zr 3.95 0.10 11.82", "Zr 1.59 8.15 11.56", "Zr 6.72 8.15 11.56", "Zr 1.75 2.76 11.51", "Zr 6.88 2.76 11.51", "O 10.23 1.74 11.31", "O 5.10 1.74 11.31", "O 10.16 7.01 11.23", "O 5.03 7.01 11.23", "O 8.40 3.98 10.50", "O 3.27 3.98 10.50", "O 3.21 9.22 10.46", "O 8.33 9.22 10.46", "O 2.73 6.51 10.30", "O 7.86 6.51 10.30", "O 2.80 1.28 10.24", "O 7.93 1.28 10.24", "O 0.87 8.78 9.62", "O 6.00 8.78 9.62", "O 0.96 3.45 9.60", "O 6.09 3.45 9.60"]}, "second_search": {"method": "A random sample of series was searched again, twice as hard and from another seed, with the same DFT. The rest of this record is the first search's.", "lowest_structure_in_r²SCAN+rVV10": "The added atoms lie on the surface, and break none of its back bonds. Still whole: 0 of the 2 HF.", "mean_energy_of HF(g) → HF(surface, split or whole), eV": {"r²SCAN+rVV10": -1.64, "RPBE": -0.85, "rev-vdW-DF2": -1.41}, "rise_of_the_vacuum_level_eV": {"r²SCAN+rVV10": -0.11, "RPBE": -0.08, "rev-vdW-DF2": -0.12}}, "beyond_DFT": {"method": "The RPA is exact exchange and the random-phase approximation's correlation on PBEsol's orbitals, in our DFT code, as single points without spin on the r²SCAN+rVV10 structures, and rSE adds renormalised single excitations. The slabs have one shifted k-point, or 2×2 where that needed a large correction, and 10 Å or more of vacuum, and the response a cutoff of 200 eV, with our DFT code's own corrections for the mesh and that cutoff. A 2×2 mesh moved three such energies by at most 2%, and six with large corrections by 1 to 22% (about 0.02 eV at most). 400 eV moved three on Si(100) by about 1%. These values haven't been checked against measurements.", "k_mesh": "1×1", "reaction": "HF(g) → HF(surface, split or whole)", "mean_from_the_starting_surface_eV": {"RPA": -1.39, "RPA+rSE": -1.64}, "doubts": ["rSE may overbind on a metal with an empty d shell: against 13 measured adsorptions on TiO₂ it did so by a mean 29% (0.23 eV), where the plain RPA erred by 8%."]}, "run_times": ["r²SCAN+rVV10 relaxation of the starting surface in our DFT code, with other functionals' single points (120 atoms): 1,897 s on 16 vCPUs (Intel Xeon).", "r²SCAN+rVV10 relaxations of a gas in our DFT code, with other functionals' single points, 2 runs (2 to 3 atoms): 800 to 1,851 s each on 8 vCPUs (AMD EPYC).", "relaxations with the treatment undone, on the learned potential PET-MAD-S (1.6): 122 s on 16 vCPUs (AMD EPYC).", "HSE06 single points in our DFT code, from r²SCAN+rVV10's states, 2 runs (120 to 124 atoms): 1,622 to 3,269 s each on 32 vCPUs (AMD EPYC 9755, Intel Xeon).", "basin hopping on the learned potentials PET-MAD-XS and PET-MAD-S (1.6), 4 runs (124 atoms): 1,115 to 2,941 s each on 16 vCPUs (AMD EPYC, Intel Xeon).", "r²SCAN+rVV10 relaxations of a coverage's candidates in our DFT code, with other functionals' single points, 2 runs (124 atoms): 2,478 to 3,073 s each on 16 vCPUs (AMD EPYC, Intel Xeon).", "relaxations with a learned potential, and not DFT, 2 runs (124 atoms): 1 to 2 s each on one shared H100.", "r²SCAN+rVV10 relaxations of the surfaces that products leave behind, in our DFT code, with other functionals' single points (121 atoms): 1,071 s on 16 vCPUs (AMD EPYC).", "the RPA on PBEsol's orbitals, in our DFT code, 2 runs (120 to 124 atoms): 44 to 47 s each on one H100.", "the RPA on PBEsol's orbitals, in our DFT code (2 atoms): 10 s on one H200."]}